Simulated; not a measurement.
{"formula": "WMoS4", "space_group": "Amm2", "property": "point defect", "of": {"defect": "Nb on Mo's site"}, "method": {"name": "r²SCAN+rVV10 supercell at one k-point, searched from several starting structures in PBEsol, corrected for its size, and set against HSE06's band edges", "program": "VASP 6.6.1, with our DFT code for the band edges and the permittivity, and pydefect 0.10.1 for the correction", "known_error": "Twenty-four acceptors' levels were 0.26 eV from measured ones on average, and mostly too deep; formation energies were 0.5 eV off for Schottky and Frenkel pairs, nearly all in halides, and a like calculation of neutral oxygen vacancies was 0.8 eV off."}, "notes": ["Charges from +1 to −1 were calculated, in a supercell of 54 atoms whose images lie 9.5 Å apart. There, at one mean-value k-point, away from Γ, VASP relaxed seven defect structures with PBEsol, and then, with r²SCAN+rVV10, the best at each charge that the defect held. A relaxation stops, often at its first step in the second functional, once it is predicted to gain under 4 meV more in the first or 8 meV in the second, and that gain is counted. One that runs out of steps may have up to 50 meV left. The size correction (after Kumagai and Oba) uses a static permittivity of 5.3 to 14.0 by axis.", "Where Nb has a partly filled d or f shell, its levels are less sure, since r²SCAN misplaces such a shell.", "Only the nearest neighbours are listed, so longer bonds may be left out.", "The remaining notes are on the crystal's structure and ground state.", "The gap in r²SCAN+rVV10 is typically 20 to 30% too narrow, by our tests."], "caution": "Some of these results are doubtful; see the notes after them.", "values": {"host_band_gap_eV": 1.53, "stable_charges": [0, -1], "transition_levels": [{"charges": "0/-1", "above_valence_band_eV": 0.1, "below_conduction_band_eV": 1.43, "kind": "shallow acceptor"}], "formation_energy_with_fermi_level_at_valence_band_top_eV": {"0": 0.28, "-1": 0.38}, "formation_energy_with_fermi_level_in_mid_gap_eV": -0.39, "growth_for_these_energies": {"favours_the_defect": "most", "chemical_potentials_from_elements_at_0_K_eV": {"Nb": -2.98, "Mo": -2.28}, "in_equilibrium_with": ["solid WS₂ from the Materials Project", "solid NbS₂ from the Materials Project"]}}, "structure": {"cell": {"a": 3.179, "b": 12.642, "c": 5.488}, "sites": [["W", "2a", 0, 0, 0], ["Mo", "2b", 0.5, 0, 0.4978], ["S", "4d", 0, 0.1233, 0.3319], ["S", "4e", 0.5, 0.1231, 0.8329]], "relaxed_in": "r²SCAN+rVV10", "starting_structure": "a calculated one from the Open Quantum Materials Database"}, "ground_state": {"method": "r²SCAN+rVV10", "program": "our DFT code", "energy_above_hull_meV_per_atom": 3, "magnetic_order": "none"}, "notes_on_the_results": {"notes": ["Aligned by the mean electrostatic potential, HSE06's valence-band top lies 0.26 eV below r²SCAN+rVV10's, and its conduction-band bottom 0.14 eV above r²SCAN+rVV10's, whose gap is 1.13 eV with the supercell's settings. These values leave out spin–orbit coupling, which narrows the ground state's gap by 0.04 eV. Unless it is said below, a deep level stays put while those edges move, so its depth changes by that edge's shift.", "The level (0/−1) is shallow: no deeper state of its hole was found by a search that began in PBEsol, and a hydrogen-like model with a calculated band mass of 0.76 free-electron masses binds it by roughly 0.1 eV.", "At a charge of −1, it has 6 S at 2.46 Å, where Mo had 6 S at 2.41 Å.", "These energies put the crystal 3 meV per atom above its competing phases of other formulas, which is within the functional's error, so it is taken as level with them, which narrows the chemical potentials' range or fixes them.", "With the Fermi level at the valence-band top, the formation energy is 1.07 eV at a charge of +1. By these runs that charge is never stable, and in a larger cell the defect may not keep it.", "With the Fermi level less than 1.15 eV below the conduction-band bottom its energy is below zero, so it would form until it had pushed the Fermi level back.", "The remaining notes are on the crystal's structure and ground state.", "The crystal's relaxation moved far from the starting structure."]}, "run_times": {"this_property": ["Our DFT code, r²SCAN single point, 2 runs (6 atoms): 4 s (105 k-points) and 7 s (324 k-points) on 4 vCPUs (AMD EPYC).", "Our DFT code, r²SCAN single point with band energies, 4 runs (6 atoms): from 5 s (105 k-points, bands at 39 k-points) to 9 s (243 k-points, bands at 4 k-points) on 4 vCPUs (AMD EPYC), summing to 31 s.", "Our DFT code, HSE06 single point with band energies (6 atoms, 150 k-points, bands at 4 k-points): 50 s on 16 vCPUs (AMD EPYC).", "Our DFT code, r²SCAN DFPT Γ-point phonons, permittivity and Born charges with their ground state (6 atoms, 168 k-points, further k-points of its own for the field's response): 18 s on 16 vCPUs (AMD EPYC).", "pydefect, finite-size charge corrections, 7 runs: 2 to 3 s each on 4 vCPUs (AMD EPYC), summing to 15 s.", "Its runs, timed or not, include those on the perfect crystal, and any on an element, but not those behind its hull of competing phases."]}}